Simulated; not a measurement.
{"formula": "AmClF2", "space_group": "Cmcm", "property": "relaxed structure and formation energy", "method": {"name": "r²SCAN", "program": "dft", "known_error": "On compounds of Pa to Cm in our tests, with or without rVV10, it missed over 50 measured formation enthalpies by 0.07 to 0.08 eV per atom and 147 volumes by 2.2% on average."}, "notes": ["DFT took every step of the relaxation. No distortion of lower symmetry was looked for, except any that an order of spins or orbitals brings, so the crystal may be unstable against one.", "The values with spin–orbit coupling rest on a further run, with no atom moved and the spins started along c. All the others leave it out. With Pa to Cm we haven't tested the coupling's effect on the formation energy against measurement, and it can differ much between functionals and between programs.", "The hull is built from a list of measured and predicted phases of these elements, in the same method. Most of those were relaxed by a learned potential and then loosely by DFT, which in a few left the potential's cell as it was.", "In our tests the cohesive energies of Th to Cm missed by up to 1 eV per atom.", "The density takes Am's mass number as 243.", "Our list of phases has no other structure of this formula, so none was compared.", "Nearly all the compounds of Am from which the hull is built are copies of like elements' compounds, so a missing competing phase is likelier than usual.", "A partly filled 5f shell has several states in r²SCAN, and a calculation can end in one that is up to 0.1 eV per atom above the lowest, with another gap and another ranking of the magnetic orders. In our tests against measurement, r²SCAN bound trivalent americium too weakly, by about 0.8 eV for each Am atom, and tetravalent by 0.4. So it can make americium divalent where it really isn't.", "The moments on americium are the spins alone, without the orbital moment. In trivalent americium, the usual kind, the orbital moment cancels the spin, so americium may really have no moment.", "Americium has no stable isotope, so this crystal is radioactive.", "Its two gaps alone don't show whether spin–orbit coupling has inverted the bands.", "With spin–orbit coupling a gap in r²SCAN is usually too narrow, unless the bands are inverted, so it needn't be nearer the real one than the gap without.", "r²SCAN can choose the wrong magnetic order, or give one to a crystal that really has none."], "caution": "Some of these results are doubtful; see the notes after them.", "structure": {"cell": {"a": 3.909, "b": 10.109, "c": 7.094}, "sites": [["Am", "4c", 0, 0.2274, 0.25], ["Cl", "4c", 0, 0.9487, 0.25], ["F", "8f", 0, 0.3186, 0.5678]], "relaxed_in": "r²SCAN", "before_relaxation": {"source": "a guess, made by putting other elements into another crystal's structure, with its cell estimated from like compounds, by learned potentials and a fit to DFT's volumes", "space_group": "Cmcm", "cell": {"a": 3.944, "b": 10.171, "c": 7.114}, "sites": [["Am", "4c", 0, 0.2382, 0.25], ["Cl", "4c", 0, 0.9537, 0.25], ["F", "8f", 0, 0.3188, 0.5673]]}}, "values": {"formation_energy_eV_per_atom": -3.465, "energy_above_hull_meV_per_atom": 0, "cohesive_energy_eV_per_atom": 4.8, "band_gap_eV": 0.51, "gap_is_direct": false, "least_direct_gap_eV": 0.52, "density_g_per_cm3": 7.5, "volume_Å3_per_atom": 17.52, "magnetic_order": "ferromagnetic", "kind_of_order_is_decided_in_this_method": false, "net_moment_μB_per_formula_unit": 6.0, "formation_energy_with_spin_orbit_eV_per_atom": -3.488, "band_gap_with_spin_orbit_eV": 0.25, "dimensions_of_bonding": 3, "is_polar": false, "nearest_neighbours_Å": {"Am–F": 2.39, "Am–Cl": 2.82}, "neighbours": {"Am": "6 F (4 at 2.39 and 2 at 2.44 Å) and 3 Cl (1 at 2.82 and 2 at 2.97 Å)", "Cl": "3 Am (1 at 2.82 and 2 at 2.97 Å)", "F": "3 Am (2 at 2.39 and 1 at 2.44 Å)"}, "shortest_distances_of_other_pairs_Å": {"Am–Am": 3.91}, "lowest_mixture_of_other_formulas": [{"formula": "AmF3", "space_group": "P6_3cm", "share_of_atoms": 0.667, "formation_energy_eV_per_atom": -4.032, "structure_is_by_analogy": true}, {"formula": "AmCl3", "space_group": "P6_3/m", "share_of_atoms": 0.333, "formation_energy_eV_per_atom": -2.318}], "energy_above_that_mixture_meV_per_atom": -5}, "notes_on_the_results": {"notes": ["Through its 3 Cl and 6 F, Am shares faces with 2 Am, edges with 4 Am, and corners with 4 Am.", "The formation energy is relative to distorted double hcp Am (antiferromagnetic in r²SCAN, unlike the real metal), Cl₂ molecules and F₂ molecules.", "The relaxed crystal is itself among the listed phases, one built by analogy with a form of NdClF₂.", "The magnetic order is undecided, since the lowest states are too close to rank with confidence.", "The band gap is indirect, from the zone-boundary point k = (0, 1, 0) to a point near k = (0.4, 0, 0). Both edges of the gap belong to the majority spin. The least direct gap within one spin lies at the zone-boundary point k = (0, 1, 0). r²SCAN puts the filled 5f levels of americium too high and the empty ones too low, so the real gap may be much wider than r²SCAN's, as it was by 1.5 to 2 eV in our tests of three dioxides. Here k is in the reciprocal axes of the conventional cell."]}, "run_times": {"relaxation_and_ground_state": ["r²SCAN single point, 12 runs (spin-polarised): from 25 s (8 atoms, 80 k-points, light settings) to 1.7 min (8 atoms, 384 k-points) on 4 vCPUs (Intel Xeon), summing to 8.8 min.", "r²SCAN single point, 4 runs (spin-polarised): from 10 s (16 atoms, 48 k-points, light settings) to 53 s (32 atoms, 96 k-points) on 16 vCPUs (Intel Xeon), summing to 2.2 min.", "r²SCAN relaxation (8 atoms, 120 k-points, spin-polarised, 9 steps): 57 s on 16 vCPUs (Intel Xeon).", "r²SCAN single point with band energies (8 atoms, 384 k-points, bands at 162 k-points, spin-polarised): 28 s on 16 vCPUs (Intel Xeon).", "r²SCAN single point with band energies, 2 runs (8 atoms, spin-polarised): 29 s (80 k-points, bands at 18 k-points) and 87 s (384 k-points, bands at 11 k-points) on 4 vCPUs (Intel Xeon).", "r²SCAN+SOC single point with band energies, 2 runs (8 atoms, 80 k-points): 77 s (bands at 18 k-points) and 2.9 min (with a search for the band edges over many further k-points) on 16 vCPUs (Intel Xeon).", "Together these used 2.8 vCPU-hours."]}}